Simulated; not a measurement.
{"formula": "NaCaLaF6", "space_group": "P3", "property": "effective masses", "method": {"name": "r²SCAN without spin–orbit coupling or phonons, as the bare bands' conductivity masses, averaged over each edge's carriers at 300 K", "program": "The DFT code and BoltzTraP2 26.3.1"}, "notes": ["A carrier's mass is the harmonic mean over directions.", "The distance to the next band is the least at one k-point, among the states within 0.1 eV of the edge.", "A density-of-states mass gives the effective density of states at 300 K, and can lie under the conductivity mass where a band isn't parabolic.", "Values are capped at 50 mₑ. A heavier mass is only rough, and the interpolation's noise can make it far too light.", "Coordinates of k are in the reciprocal axes of the conventional cell.", "The remaining notes are on the crystal's structure and ground state.", "The gap of a halide in r²SCAN is typically 25 to 35% too narrow, by our tests."], "caution": "Some of these results are doubtful; see the notes after them.", "values": {"electron_mass_mₑ": 37, "electron_masses_by_direction_mₑ": {"in the ab plane": "over 50", "along c": 12}, "electron_density_of_states_mass_mₑ": 30, "effective_density_of_conduction_states_at_300_K_per_cm3": 4.2e+21, "conduction_bottom_at": "A", "distance_to_the_next_conduction_band_eV": 0.13, "hole_mass_mₑ": 8.3, "hole_masses_by_direction_mₑ": {"in the ab plane": 9.1, "along c": 7.2}, "hole_density_of_states_mass_mₑ": 28, "effective_density_of_valence_states_at_300_K_per_cm3": 3.8e+21, "valence_top_at": "near k = (0.5, 0, 0.41)", "distance_to_the_next_valence_band_eV": 0.0}, "structure": {"cell": {"a": 6.055, "c": 3.758}, "sites": [["Na", "1a", 0, 0, 0], ["Ca", "1b", "1/3", "2/3", 0.2364], ["La", "1c", "2/3", "1/3", 0.7195], ["F", "3d", 0.0871, 0.7022, 0.7325], ["F", "3d", 0.3886, 0.0794, 0.2222]], "relaxed_in": "r²SCAN", "starting_structure": "a calculated one from the Materials Project"}, "ground_state": {"method": "r²SCAN", "program": "dft", "energy_above_hull_meV_per_atom": 1, "magnetic_order": "none"}, "notes_on_the_results": {"notes": ["Electrons, whose edge lies at A: 3000 mₑ in the ab plane and 12.5 along c, with a harmonic mean of 37.0. Their density-of-states mass, with all bands and valleys, is 30.3 mₑ. At the edge's own wavevector, the next band lies 0.20 eV higher. Among the states within 0.1 eV of the edge, that vertical distance falls to about 0.13 eV.", "HSE06 puts the conduction bottom at Γ, so the electrons' masses may differ from these.", "With spin–orbit coupling the conduction bottom is at H, so the electrons' masses may differ from these.", "With spin–orbit coupling the valence top is at Γ, so the holes' masses may differ from these."], "on_the_method": {"known_error": "We have no test on bands as narrow as its electrons' and holes', whose masses depend strongly on the functional, and whose real carriers often hop as small polarons."}}, "run_times": {"this_property": ["r²SCAN single point with band energies, 3 runs (9 atoms, 72 k-points): from 5 s (bands at 1 k-point) to 20 s (bands at 154 k-points) on 4 vCPUs, summing to 33 s.", "r²SCAN single point with band energies, 3 runs (9 atoms, 72 k-points): from 7 s (bands at 320 k-points) to 14 s (bands at 293 k-points) on 16 vCPUs, summing to 34 s.", "BoltzTraP2, band interpolation and Boltzmann transport (9 atoms, 13 bands, 501 irreducible k-points): 18 s on 4 vCPUs (AMD EPYC).", "Together these used 12 vCPU-minutes."]}}